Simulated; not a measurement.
{"formula": "YAu4Ga", "space_group": "P2/m", "property": "orbital make-up of the electronic states", "method": {"name": "r²SCAN, with Löwdin's projections of the states", "program": "our DFT code", "known_error": "In our tests on 61 crystals, our DFT code and VASP agreed within 0.05 eV on a centre and 1 point on a share nine times in ten, but another choice of orbitals often changes a share by 10 to 60% of itself, and typically moves a centre by 0.1 eV, or by 0.3 for an early metal's d and 0.7 for a metal's p."}, "notes": ["Our DFT code projects the states on free atoms' orbitals, made orthogonal by Löwdin's method, and our own script averages over energy, so counts and shares are approximate.", "A shell's centre is the mean energy of the middle 80% of its filled states, over all its element's atoms, and its marks are the means around their 10% and 90% points. Its count includes its share of the bonds, so a formally empty shell has one too.", "Energies are from the Fermi level, and states are counted down to −12 eV, or −17 for Y 4d, Ga 4s and Ga 4p. A shell may have gaps between its marks, so its centre is a mean and needn't be a level. Weight in a distant band can pull a mark far out, and the centre too.", "Densities of states are of both spins, and are converged to about 5%, except beside narrow peaks and in dips. Those at the Fermi level are averaged over about 0.1 eV, so beside a steep edge they take in its tail.", "The rest of the states lies in shells that aren't named, such as most elements' outer s, or in no orbital, as between the atoms. Most metals' empty p shells aren't projected on, so their neighbours' counts and shares take in part of that weight.", "The d shell of Y is wide enough to take in part of the neighbours' states, so its weight in the filled states and at the Fermi level can be too high.", "These states are calculated without spin–orbit coupling, which would split Au 5d."], "structure": {"cell": {"a": 3.678, "b": 3.696, "c": 8.712, "beta": 98.44}, "sites": [["Y", "1a", 0, 0, 0], ["Au", "2m", 0.0999, 0, 0.3466], ["Au", "2n", 0.4352, 0.5, 0.8177], ["Ga", "1h", 0.5, 0.5, 0.5]], "relaxed_in": "r²SCAN", "starting_structure": "a calculated one from the Alexandria database"}, "values": {"filled_shells": {"Y 4d": {"electrons_per_atom": 2.2, "centre_eV": -3.21, "lower_mark_eV": -6.2, "upper_mark_eV": -0.5}, "Au 5d": {"electrons_per_atom": 9.6, "centre_eV": -4.86, "lower_mark_eV": -6.2, "upper_mark_eV": -3.5}, "Ga 4s": {"electrons_per_atom": 1.5, "centre_eV": -6.21, "lower_mark_eV": -9.4, "upper_mark_eV": -0.8}, "Ga 4p": {"electrons_per_atom": 2.2, "centre_eV": -4.3, "lower_mark_eV": -7.5, "upper_mark_eV": -0.9}}, "states_at_the_fermi_level_per_eV_per_atom": 0.35, "mean_states_per_eV_per_atom_in_ranges_from_the_fermi_level": {"−1.5 to 0 eV": 0.29, "−0.3 to 0 eV": 0.3, "0 to 0.3 eV": 0.37, "0 to 1.5 eV": 0.43}, "shares_at_the_fermi_level_percent": {"Y 4d": 27, "Ga 4p": 14, "Au 5d": 13, "Ga 4s": 8, "the rest": 38}, "states_at_the_fermi_level_per_eV_per_atom_of_its_element": {"Y 4d": 0.56, "Au 5d": 0.067, "Ga 4s": 0.17, "Ga 4p": 0.29}}, "ground_state": {"method": "r²SCAN", "program": "our DFT code", "energy_above_hull_meV_per_atom": 105, "magnetic_order": "none"}, "notes_on_the_results": {"notes": ["Within 1.5 eV of the Fermi level the density of states, per eV and atom and averaged over about 0.1 eV, is highest (0.65) at +1.30 eV. Within 1.5 eV of the Fermi level it is lowest (0.26) at −0.35 eV."]}, "run_times": {"this_property": ["Our DFT code, r²SCAN single point with density of states (6 atoms, 400 k-points, 2,592-point k-mesh for the density of states): 32 s on 16 vCPUs (Intel Xeon)."]}}